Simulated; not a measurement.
{"material": "amorphous Ge₃₇As₃₀S₃₃", "family": "infrared chalcogenide glasses", "design": {"base": "S", "second": "Ge", "second_percent": 37, "third": "As", "third_percent": 30, "fourth": null, "fourth_percent": 0}, "nominal_atomic_percent": {"As": 30.0, "Ge": 37.0, "S": 33.0}, "method": "One cell of this glass, which learned potentials quenched from the melt and DFT then relaxed. One cell's values scatter about the glass's. The melts were cooled under a load, which was chosen to bring six trial glasses near their measured densities. So fast a quench leaves more disorder than a real glass has, and the composition may really crystallise or unmix. VASP then calculated the cells in r²SCAN+rVV10 at one k-point, without spin. A cell counts as relaxed if no force is over 0.15 eV/Å. A learned potential proposes how the ions follow a strain or a field, and directions in which it slides are pinned. That can leave one cell's modulus a fifth too high. The moduli are Voigt's averages, an upper bound. Neighbours are counted within 0.4 Å of the sum of their covalent radii but not across four-membered rings, and their means are over the atoms. The mean bond length averages each kind of bond's median. The formation energy is from the elements' crystals and molecules, whose runs had their own cutoff and k-meshes, with no correction. The electrons' responses are plain r²SCAN's. The spectrum is of independent electrons on a finer mesh, with the empty bands raised by HSE06's shift. Tauc's line is fitted where α is 100,000 to 400,000 per cm. The index is at 1550 nm, from that spectrum alone. The index leaves out the defects' absorption, below the Tauc gap or under 0.25 eV in r²SCAN. A nearly gapless cell's index can be a fifth from the others'.", "check_against_measurements": {"summary": "Against measurements on chalcogenide films and glasses, this method's mean error, and its root-mean-square error in a change, were: density 3% low and 4% (32 cases, and 1 with no value); Young's modulus 14% low and 20% (32 cases); index 7% high and 11% (18 cases); dielectric constant κ 4% high and 24% (8 cases, and 2 with no value); Tauc gap 22% low and 29% (27 cases). Over amorphous materials of all sorts, they were 1% high and 2% for 50 bond lengths, and 1% high and 13% for 53 coordination numbers. Between like materials the Tauc gap did no better than predicting no change. There were too few cases to judge dielectric constant κ. No formation energy or thermal conductivity was compared.", "properties": {"density": {"bar": "met", "least_change_taken_as_resolved": "10%"}, "Young's modulus": {"bar": "missed, with an error in a change of 20%, against a bar of 13% and 44% for predicting no change", "least_change_taken_as_resolved": "22%"}, "refractive index": {"bar": "missed, with an error in a change of 11%, against a bar of 3.5% and 22% for predicting no change", "least_change_taken_as_resolved": "13%"}, "mean bond length": {"bar": "missed, with an error in a change of 2.7% among films, against a bar of 2% and 22% for predicting no change", "least_change_taken_as_resolved": "4%"}, "mean coordination number": {"bar": "missed, with an error in a change of 13% (15% among films), against a bar of 10% and 69% for predicting no change", "least_change_taken_as_resolved": "17%"}}, "failed": {"Tauc gap, between like materials": "an error in a change of 29%, against a bar of 9% and 24% for predicting no change"}}, "atoms_in_the_cell": {"As": 30, "Ge": 37, "S": 33}, "density_g_per_cm3": 4.156, "youngs_modulus_gpa": 40.588, "mean_coordination": 3.0, "mean_bond_length_angstrom": 2.387, "formation_energy_ev_per_atom": -0.073, "static_dielectric_constant": 17.13, "refractive_index": 3.565, "tauc_gap_ev": 0.794, "bulk_modulus_gpa": 28.658, "shear_modulus_gpa": 16.056, "electronic_dielectric_constant": 11.186, "hse06_gap_between_levels_at_gamma_ev": 0.99, "failures": [], "structure_from_the_learned_potential": {"cubic_cell_side_angstrom": 13.438, "positions_angstrom": {"As": [[3.363, 9.89, 7.017], [9.081, 5.199, 5.246], [7.638, 8.916, 12.336], [12.929, 9.181, 1.17], [1.283, 12.816, 6.885], [10.407, 0.038, 1.267], [2.323, 0.029, 9.03], [0.888, 7.358, 2.057], [10.449, 11.741, 12.96], [12.349, 2.064, 8.656], [13.332, 3.272, 6.656], [3.536, 1.245, 2.398], [0.435, 2.133, 1.213], [1.858, 4.134, 3.657], [7.182, 0.898, 13.018], [12.217, 4.878, 12.225], [12.674, 0.017, 11.346], [5.858, 12.095, 9.039], [6.855, 2.262, 3.134], [11.647, 11.546, 9.143], [0.556, 11.642, 12.327], [12.57, 12.708, 2.242], [0.457, 4.511, 0.607], [5.645, 0.112, 2.871], [0.073, 9.991, 8.621], [0.762, 1.635, 10.194], [8.214, 2.66, 1.02], [3.093, 2.229, 4.666], [12.583, 5.636, 2.332], [10.274, 5.892, 0.04]], "Ge": [[5.004, 1.54, 11.753], [8.834, 7.084, 6.866], [3.088, 4.96, 12.088], [12.446, 13.295, 7.596], [9.176, 9.929, 0.655], [1.295, 8.128, 4.354], [1.001, 1.38, 5.519], [6.737, 4.466, 0.084], [5.143, 5.32, 4.745], [7.885, 12.764, 7.695], [7.273, 10.818, 10.643], [3.373, 8.15, 8.95], [8.423, 3.823, 7.152], [2.335, 12.857, 0.084], [4.865, 13.036, 5.251], [5.746, 7.993, 0.306], [2.39, 8.904, 12.574], [9.516, 7.225, 11.484], [3.551, 8.043, 5.464], [9.763, 10.996, 7.628], [1.577, 11.332, 10.098], [12.33, 10.456, 3.168], [11.806, 4.489, 4.668], [9.907, 6.352, 9.088], [11.991, 1.326, 13.303], [10.103, 9.578, 3.865], [5.99, 11.647, 0.881], [12.806, 8.248, 10.227], [8.381, 2.388, 10.886], [6.982, 8.514, 7.811], [7.755, 1.502, 6.446], [10.771, 8.041, 1.094], [5.902, 4.408, 9.741], [8.582, 12.707, 11.685], [12.441, 0.744, 4.198], [1.464, 5.116, 5.923], [5.672, 10.458, 7.216]], "S": [[10.979, 2.969, 12.172], [11.515, 2.591, 3.308], [6.321, 2.211, 9.653], [4.712, 3.546, 13.264], [3.348, 9.99, 10.558], [0.146, 6.929, 5.9], [6.621, 5.083, 7.721], [8.661, 9.576, 9.154], [9.752, 4.061, 8.981], [2.432, 12.694, 2.335], [11.053, 8.95, 11.448], [4.875, 9.528, 1.592], [0.495, 10.217, 4.705], [11.091, 13.222, 5.776], [10.155, 7.469, 3.216], [3.5, 5.45, 3.008], [0.928, 7.331, 11.547], [3.48, 5.957, 6.587], [8.42, 10.566, 2.716], [6.713, 6.284, 1.43], [12.142, 6.519, 8.93], [5.584, 7.664, 4.693], [4.363, 12.333, 12.754], [6.777, 11.639, 5.635], [7.283, 5.178, 11.421], [5.719, 7.772, 9.447], [2.034, 1.608, 13.06], [9.288, 0.328, 9.802], [5.56, 1.586, 6.317], [3.731, 4.612, 9.876], [4.127, 7.197, 12.368], [8.554, 1.375, 4.343], [10.035, 9.126, 6.148]]}}, "structure_relaxed_by_dft": {"cubic_cell_side_angstrom": 13.379, "positions_angstrom": {"As": [[3.334, 9.844, 6.847], [8.982, 5.212, 5.351], [7.672, 8.868, 12.391], [12.931, 9.133, 1.128], [1.264, 12.753, 6.895], [10.256, 0.004, 1.289], [2.299, 0.081, 9.011], [1.166, 7.472, 1.896], [10.248, 11.673, 12.905], [12.229, 2.078, 8.579], [13.206, 3.261, 6.567], [3.437, 1.266, 2.391], [0.457, 2.098, 1.147], [1.708, 4.159, 3.514], [7.01, 0.761, 13.063], [12.184, 4.949, 12.156], [12.589, 0.011, 11.283], [5.828, 12.321, 8.628], [6.819, 2.279, 3.048], [11.543, 11.533, 9.203], [0.495, 11.557, 12.261], [12.471, 12.642, 2.183], [0.585, 4.425, 0.434], [5.563, 0.122, 2.868], [0.025, 9.981, 8.576], [0.705, 1.681, 10.132], [8.167, 2.567, 0.945], [3.161, 2.027, 4.726], [13.127, 5.529, 2.461], [10.275, 5.81, 0.13]], "Ge": [[4.928, 1.556, 11.72], [8.768, 7.063, 6.998], [3.07, 5.057, 12.071], [12.336, 13.208, 7.552], [9.197, 9.778, 0.745], [1.423, 8.135, 4.225], [0.987, 1.343, 5.473], [6.692, 4.422, 0.077], [5.083, 5.141, 4.672], [7.843, 12.599, 7.271], [6.632, 10.856, 10.571], [3.266, 8.141, 8.796], [8.425, 3.787, 7.218], [2.324, 12.717, 0.069], [4.704, 13.284, 5.328], [5.867, 7.928, 0.45], [2.485, 8.914, 12.502], [9.484, 7.207, 11.583], [3.603, 7.929, 5.397], [9.623, 10.883, 7.767], [1.552, 11.296, 10.049], [12.346, 10.395, 3.171], [11.629, 4.511, 4.726], [9.846, 6.336, 9.198], [11.87, 1.331, 13.234], [10.163, 9.468, 3.986], [5.984, 11.551, 0.971], [12.777, 8.211, 10.191], [8.346, 2.319, 10.917], [6.895, 8.544, 7.766], [7.864, 1.521, 6.354], [10.823, 7.934, 1.203], [5.824, 4.417, 9.753], [8.319, 12.576, 11.56], [12.366, 0.725, 4.152], [1.355, 5.126, 5.793], [5.631, 10.492, 7.036]], "S": [[11.077, 2.996, 11.924], [11.516, 2.629, 3.278], [6.244, 2.22, 9.722], [4.651, 3.529, 13.205], [3.347, 9.966, 10.409], [0.167, 7.032, 5.785], [6.593, 5.033, 7.733], [8.397, 9.629, 9.273], [9.689, 4.034, 9.079], [2.375, 12.616, 2.328], [11.047, 8.912, 11.422], [4.852, 9.445, 1.687], [0.697, 10.252, 4.577], [11.034, 13.033, 5.687], [10.315, 7.349, 3.338], [3.426, 5.433, 2.935], [1.017, 7.309, 11.456], [3.408, 5.816, 6.498], [8.478, 10.438, 2.809], [6.66, 6.123, 1.578], [12.09, 6.504, 8.886], [5.632, 7.501, 4.68], [4.357, 12.131, 12.72], [6.889, 11.52, 5.425], [7.134, 5.305, 11.399], [5.557, 7.673, 9.288], [2.031, 1.518, 12.912], [9.267, 0.408, 9.876], [5.68, 1.81, 6.244], [3.652, 4.649, 9.837], [4.239, 7.228, 12.368], [8.582, 1.473, 4.21], [10.08, 9.05, 6.276]]}}, "run_times": ["melt and quench on a learned NEP in LAMMPS, and an anneal on PET-MAD-S 1.6, 6 runs (100 atoms): 981 to 1,513 s each on 4 vCPUs (Intel Xeon).", "r²SCAN+rVV10 relaxation in VASP, 6 runs (100 atoms): 292 to 1,403 s each on 16 vCPUs (AMD EPYC, Intel Xeon).", "r²SCAN response to a field in VASP, 4 runs (100 atoms): 2,047 to 2,653 s each on 16 vCPUs (AMD EPYC).", "r²SCAN+rVV10 force constants in VASP, 4 runs (100 atoms): 372 to 777 s each on 16 vCPUs (AMD EPYC, Intel Xeon).", "r²SCAN+rVV10 elastic constants in VASP, 6 runs (100 atoms): 642 to 2,442 s each on 16 vCPUs (AMD EPYC).", "HSE06 levels in VASP, 4 runs (100 atoms): 143 to 201 s each on 16 vCPUs (AMD EPYC).", "r²SCAN optical spectrum in VASP, 4 runs (100 atoms): 435 to 1,002 s each on 16 vCPUs (AMD EPYC)."]}